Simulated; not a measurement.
{"formula": "Ba2HfSe2S2", "space_group": "I4/mmm", "property": "point defect", "of": {"defect": "F on S's site"}, "method": {"name": "r²SCAN+rVV10 supercell at one k-point, searched from several starting structures in PBEsol, corrected for its size, and set against HSE06's band edges", "program": "VASP 6.6.1, with our DFT code for the band edges and the permittivity, and pydefect 0.10.1 for the correction"}, "notes": ["Charges from +1 to −1 were calculated, in a supercell of 56 atoms whose images lie 9.9 Å apart. There, at one mean-value k-point, away from Γ, VASP relaxed eight defect structures with PBEsol, and then, with r²SCAN+rVV10, the best at each charge that the defect held. A relaxation stops, often at its first step in the second functional, once it is predicted to gain under 4 meV more in the first or 8 meV in the second, and that gain is counted. One that runs out of steps may have up to 50 meV left. The size correction (after Kumagai and Oba) uses a static permittivity of 17 to 30 by axis.", "Only the nearest neighbours are listed, so longer bonds may be left out.", "The remaining notes are on the crystal's structure and ground state.", "With spin–orbit coupling a gap in r²SCAN+rVV10 is usually too narrow, so it needn't be nearer the real one than the gap without."], "caution": "Some of these results are doubtful; see the notes after them.", "structure": {"cell": {"a": 4.939, "c": 16.352}, "sites": [["Ba", "4e", 0, 0, 0.3611], ["Hf", "2a", 0, 0, 0], ["Se", "4e", 0, 0, 0.1644], ["S", "4c", 0, 0.5, 0]], "relaxed_in": "r²SCAN+rVV10", "starting_structure": "a calculated one from the Alexandria database"}, "values": {"host_band_gap_eV": 1.41, "stable_charges": [1, 0], "transition_levels": [{"charges": "+1/0", "above_valence_band_eV": 1.4, "below_conduction_band_eV": 0.01, "kind": "shallow donor"}], "formation_energy_with_fermi_level_at_valence_band_top_eV": {"+1": -1.2, "0": 0.2}, "formation_energy_with_fermi_level_in_mid_gap_eV": -0.5, "growth_for_these_energies": {"favours_the_defect": "most", "chemical_potentials_from_elements_at_0_K_eV": {"F": -5.08, "S": -2.47}, "in_equilibrium_with": ["solid Ba₄HfSe₆ from our own calculations", "solid BaSe from the Materials Project", "solid HfS from the Materials Project", "solid Ba₂HfF₈ (structure by analogy)"]}}, "ground_state": {"method": "r²SCAN+rVV10", "program": "our DFT code", "energy_above_hull_meV_per_atom": 0, "magnetic_order": "none"}, "notes_on_the_results": {"notes": ["Aligned by the mean electrostatic potential, HSE06's valence-band top lies 0.30 eV below r²SCAN+rVV10's, and its conduction-band bottom 0.12 eV above r²SCAN+rVV10's, whose gap is 0.99 eV with the supercell's settings. These values leave out spin–orbit coupling, which narrows the ground state's gap by 0.11 eV. Unless it is said below, a deep level stays put while those edges move, so its depth changes by that edge's shift.", "The level (+1/0) is shallow: no deeper state of its electron was found by a search that began in PBEsol, and a hydrogen-like model with a calculated band mass of 0.28 free-electron masses binds it by under 0.01 eV.", "At a charge of +1, it has 1 Hf at 2.03 Å and 4 Ba at 3.43 to 3.50 Å, where S had 2 Hf at 2.47 Å and 4 Ba at 3.36 Å (of which 1 Hf is now 2.88 Å away).", "With the Fermi level at the valence-band top, the formation energy is 2.76 eV at a charge of −1. By these runs that charge is never stable, and in a larger cell the defect may not keep it.", "F₂ is taken as no richer than at 1000 K and 1 bar, and all else is at 0 K. With the Fermi level less than 1.20 eV above the valence-band top its energy is below zero, so it would form until it had pushed the Fermi level back.", "The remaining notes are on the crystal's structure and ground state.", "At its size, the gap in r²SCAN+rVV10 is typically 20 to 40% too narrow, by our tests, and can be under half the real one."], "on_the_method": {"known_error": "Twenty donors' levels were 0.15 eV from measured ones on average, but the seven deeper than 0.1 eV were 0.4 off and the worst 1.4; formation energies were 0.5 eV off for Schottky and Frenkel pairs, nearly all in halides, and a like calculation of neutral oxygen vacancies was 0.8 eV off."}}, "run_times": {"this_property": ["Our DFT code, r²SCAN single point, 2 runs (7 atoms): 9 s (75 k-points) and 11 s (243 k-points) on 4 vCPUs (AMD EPYC).", "Our DFT code, r²SCAN single point with band energies, 2 runs (7 atoms, 147 k-points): 10 s (bands at 7 k-points) and 16 s (bands at 65 k-points) on 4 vCPUs (AMD EPYC).", "Our DFT code, HSE06 single point with band energies (7 atoms, 72 k-points, bands at 1 k-point): 33 s on 16 vCPUs (AMD EPYC).", "Our DFT code, r²SCAN single point with band energies (7 atoms, 147 k-points, bands at 4 k-points): 15 s on 4 vCPUs (Intel Xeon).", "Our DFT code, r²SCAN DFPT Γ-point phonons, permittivity and Born charges with their ground state (7 atoms, 147 k-points, further k-points of its own for the field's response): 24 s on 16 vCPUs (AMD EPYC).", "pydefect, finite-size charge corrections, 9 runs: 2 to 3 s each on 4 vCPUs, summing to 20 s.", "Its runs, timed or not, include those on the perfect crystal, and any on an element, but not those behind its hull of competing phases."]}}